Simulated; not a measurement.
{"subject": "Segregation of Al in place of Ru to the Σ5 (310)[001] symmetric tilt boundary of RuAl (CsCl type)", "series": ["Guests in place of Ru at the Σ5 (310)[001] symmetric tilt boundary of RuAl (CsCl type), in which the guest changes", "Al in place of Ru at the grain boundaries of RuAl (CsCl type), in which the boundary changes"], "method": "Plane-wave PAW r²SCAN in our DFT code, at a cutoff of 450 eV, with no spin–orbit coupling, zero-point energy or entropy. The periodic cell has 156 sites and one guest for every 0.84 nm² of the boundary, 8.9 Å from its images. Its size is fixed, and its second boundary, whose atoms are held, is 12.5 Å away. The learned potential PET-MAD proposed forms at the boundary from 50 starts. r²SCAN relaxed 7 of those forms, mostly the likeliest to be lowest. The perfect crystal, in a cell of 128 sites, was searched likewise. A guest beside a vacancy wasn't tried, and a large one may lie lower there. Relaxations ran to 0.015 eV/Å, looser than the program's default, on 4 k-points with a Gaussian smearing of 0.25 eV. Each energy is a single point on 26 k-points, at a smearing of 0.15 eV, with a search for lower electronic states, extrapolated to no smearing. In those the program solves a few k-points and interpolates to the rest, which isn't its default, and the search's trials take a coarser mesh. The other cells' meshes are about as dense. The other methods are such single points on r²SCAN's lowest structures, scaled to their own volume of RuAl: PBEsol (360 eV, lengths × 0.9975) and RPBE (360 eV, lengths × 1.0131). Neighbours are an element's atoms up to 1.25 times as far as its nearest. A Bader charge is left out where the program warned that the basins are ill-defined. A segregation energy is a form's energy less that of the guest's lowest form in the perfect crystal, so a negative one means that the boundary binds it. The perfect crystal's lowest form was also relaxed in r²SCAN in a cell of 432 sites. That changes its lowest energy by -0.13 eV in r²SCAN, and the segregation energies count from there. PBEsol and RPBE take r²SCAN's change. Whether the guest would dissolve or precipitate isn't tested.", "known_errors": "In our tests on 6 cases in conducting compounds, twice the area moved the lowest segregation energy by 0.03 eV on average (3% of the mean size, and at most 0.05 eV), and the change in the work of separation by 0.02 eV on average (2% of the mean size, and at most 0.03 eV). Harder searches on other potentials found a form over 0.05 eV lower, in the bulk or at the boundary, in 1 of 20 random cases, and on the faces in 1 of 20. The wider cells were of NiAl, RuAl and TiN, the searches were in those, ZrN and TaN, and neither had a silicide or an antisite. ", "lab_check": "Too few measurements could be compared to pass or fail our segregation energies in conducting compounds. Against the only one, a loosely measured free energy in NiAl, r²SCAN bound the guest too strongly, by 438% of the measured size.", "clean_boundary": {"method": "r²SCAN", "crystal": "CsCl type", "sigma": 5, "disorientation_deg": 36.87, "energy_J_m2": 1.424, "excess_volume_A": 0.25, "work_of_separation_J_m2": 3.66, "roomiest_hole_radius_A": 2.05, "roomiest_hole_radius_in_the_bulk_A": 1.67, "repeat_in_coincidence_cells": 1, "found_by": "A search of 759 trials on interatomic potentials, ranked by the learned PET-MAD, varied the grains' slide, the boundary's number of atoms and its repeat, at the crystal's composition. r²SCAN relaxed the lowest candidates, and this is the lowest of those that ended soundly, or the simplest that ties with it."}, "in_the_perfect_crystal": [{"form": "in place of Ru", "r²SCAN": {"site_without_the_guest": {"neighbours": "8 Al at a mean 2.58 Å and 6 Ru at a mean 2.98 Å", "Voronoi_volume_A3": 13.3}, "guest_to_neighbours_A": {"Al": [2.72, 2.72, 2.72, 2.72, 2.72, 2.72, 2.72, 2.72], "Ru": [2.88, 2.88, 2.88, 2.88, 2.88, 2.88]}, "guest_Voronoi_volume_A3": 14.4, "largest_move_of_the_host_A": 0.14, "guest_Bader_charge_e": 0.66}}], "at_the_boundary": [{"form": "in place of Ru, 0.3 Å from the plane (the roomiest site)", "such_places_per_nm2": 3.55, "r²SCAN": {"site_without_the_guest": {"neighbours": "3 Al at a mean 2.52 Å and 6 Ru at a mean 2.77 Å", "Voronoi_volume_A3": 15.1}, "guest_off_that_site_A": 0.32, "guest_to_neighbours_A": {"Ru": [2.43, 2.43, 2.69, 2.7], "Al": [2.49, 2.75, 2.77, 2.83]}, "guest_Voronoi_volume_A3": 15.7, "largest_move_of_the_host_A": 0.2, "segregation_energy_eV": -0.97}}, {"form": "in place of Ru, 1.7 Å from the plane", "such_places_per_nm2": 3.55, "r²SCAN": {"site_without_the_guest": {"neighbours": "6 Al at a mean 2.57 Å and 7 Ru at a mean 2.86 Å", "Voronoi_volume_A3": 13.3}, "guest_to_neighbours_A": {"Ru": [2.52, 2.53, 2.61, 2.87, 2.95, 2.97], "Al": [2.62, 2.62, 2.63, 2.63, 2.68, 2.68]}, "guest_Voronoi_volume_A3": 13.6, "largest_move_of_the_host_A": 0.31, "guest_Bader_charge_e": 1.71, "segregation_energy_eV": 0.19}}, {"form": "in place of Ru, 0.6 Å from the plane", "such_places_per_nm2": 3.55, "r²SCAN": {"site_without_the_guest": {"neighbours": "8 Al at a mean 2.77 Å and 7 Ru at a mean 3.01 Å", "Voronoi_volume_A3": 14.9}, "guest_off_that_site_A": 0.32, "guest_to_neighbours_A": {"Ru": [2.64, 2.64, 2.66, 2.93, 2.93, 3.17], "Al": [2.69, 2.69, 2.71, 2.71, 2.89, 2.89]}, "guest_Voronoi_volume_A3": 15.6, "largest_move_of_the_host_A": 0.16, "guest_Bader_charge_e": 1.33, "segregation_energy_eV": 0.32}}, {"form": "in place of Ru, 3.2 Å from the plane", "such_places_per_nm2": 3.55, "r²SCAN": {"site_without_the_guest": {"neighbours": "8 Al at a mean 2.58 Å and 7 Ru at a mean 3.12 Å", "Voronoi_volume_A3": 13.7}, "guest_to_neighbours_A": {"Al": [2.67, 2.67, 2.68, 2.68, 2.73, 2.73, 2.73, 2.73], "Ru": [2.78, 2.88, 2.88, 2.91, 2.99]}, "guest_Voronoi_volume_A3": 14.7, "largest_move_of_the_host_A": 0.17, "guest_Bader_charge_e": 0.98, "segregation_energy_eV": 0.5}}, {"form": "in place of Ru, 2.5 Å from the plane", "such_places_per_nm2": 3.55, "r²SCAN": {"site_without_the_guest": {"neighbours": "8 Al at a mean 2.58 Å and 5 Ru at a mean 3.04 Å", "Voronoi_volume_A3": 13.9}, "guest_off_that_site_A": 0.32, "guest_to_neighbours_A": {"Al": [2.64, 2.64, 2.64, 2.64, 2.73, 2.74, 2.75, 2.75], "Ru": [2.67, 2.89, 2.89, 2.89, 3.13]}, "guest_Voronoi_volume_A3": 14.6, "largest_move_of_the_host_A": 0.2, "guest_Bader_charge_e": 1.01, "segregation_energy_eV": 0.57}}, {"form": "in place of Ru, 1.2 Å from the plane", "such_places_per_nm2": 3.55, "r²SCAN": {"site_without_the_guest": {"neighbours": "8 Al at a mean 2.61 Å and 7 Ru at a mean 3.18 Å", "Voronoi_volume_A3": 14.3}, "guest_to_neighbours_A": {"Al": [2.67, 2.67, 2.67, 2.67, 2.77, 2.78, 2.8, 2.8], "Ru": [2.82, 2.87, 2.87, 2.88, 3.39, 3.4]}, "guest_Voronoi_volume_A3": 15.3, "largest_move_of_the_host_A": 0.19, "guest_Bader_charge_e": 1.02, "segregation_energy_eV": 0.63}}, {"form": "in place of Ru, 2.3 Å from the plane (the tightest site)", "such_places_per_nm2": 3.55, "r²SCAN": {"site_without_the_guest": {"neighbours": "8 Al at a mean 2.52 Å and 6 Ru at a mean 3.07 Å", "Voronoi_volume_A3": 12.7}, "guest_to_neighbours_A": {"Ru": [2.57, 2.9, 2.91, 2.92, 3.02], "Al": [2.58, 2.58, 2.63, 2.63, 2.67, 2.67, 2.69, 2.69]}, "guest_Voronoi_volume_A3": 13.6, "largest_move_of_the_host_A": 0.18, "guest_Bader_charge_e": 1.26, "segregation_energy_eV": 1.06}}], "lowest_form": {"segregation_energy_eV": {"r²SCAN": -0.97, "PBEsol": -1.07, "RPBE": -0.98}, "agreement": "The methods agree on the sign. In r²SCAN, PBEsol and RPBE the boundary binds the guest. They span 0.10 eV, or 9% of the largest.", "second_code": "On the same structures and the relaxations' k-points, VASP's r²SCAN differs from our DFT code's by +0.003 eV, or 0.3% of the value."}, "cohesion": {"method": "The cell is parted at the weakest cut that was found for the clean boundary (others may be as weak) by 13 Å of vacuum, with a dipole correction, and relaxed. The change in the work of separation is the guest's energy on the faces less that in its lowest form at the boundary (Rice and Wang's measure), so a positive one strengthens it and a negative one embrittles it. This is ideal brittle parting, with no plasticity, and it matters only as far as the guest gathers there. r²SCAN relaxed 1 of the potential's forms on the faces.", "lab_check": "Too few measurements could be compared to pass or fail our changes to cohesion in conducting compounds. r²SCAN had the right sign for 0 of 2 guests that mechanical tests find to strengthen NiAl's boundaries, or for 2 of 2 with the guest left where the cut finds it. No other compound was checked.", "doubts": ["Some of these results are doubtful; see the notes after them."], "with_the_guest_in_its_lowest_form_on_or_just_under_either_face": {"form": "in place of Ru, in the outermost plane of a face that ends in Ru", "r²SCAN": {"site_without_the_guest": {"neighbours": "6 Ru at a mean 2.68 Å and 2 Al at a mean 2.99 Å"}, "guest_to_neighbours_A": {"Ru": [2.49, 2.49, 2.52, 2.52, 3.06, 3.07], "Al": [2.94, 3.01]}, "largest_move_of_the_host_A": 0.13, "guest_Bader_charge_e": 1.42, "change_in_work_function_eV": -0.02, "segregation_energy_eV": -2.17}, "change_in_work_of_separation_eV_per_guest": {"r²SCAN": -1.2, "PBEsol": -1.12, "RPBE": -0.97}, "at_this_coverage": {"r²SCAN": {"J_m2": -0.23, "percent_of_the_clean_work": -6.2}}, "agreement": "The methods agree on the sign. In r²SCAN, PBEsol and RPBE it lowers the work of separation of the boundary. They span 0.23 eV, or 19% of the largest."}, "with_the_guest_left_where_that_cut_finds_it": "the same form", "notes_on_the_results": {"doubts": ["In r²SCAN, PBEsol and RPBE, on the faces, the cell without the guest is magnetic, and the guest can change its moments."]}}, "structure": {"about": "The lowest form at the boundary, relaxed in r²SCAN, in Å, from the guest outwards. The boundary is normal to z.", "cell": [[8.949, 0.0, 0.0], [0.0, 9.433, 0.0], [0.0, 0.0, 25.033]], "atoms": "Al 0.00 0.00 0.00; Ru 1.53 0.81 1.71; Ru -1.53 0.81 1.71; Al 0.00 -1.97 -1.53; Ru 1.50 -2.16 0.58; Ru -1.51 -2.16 0.58; Al 0.00 1.20 -2.47; Al 0.00 2.62 0.89; Al 0.00 -1.05 2.62; Ru 3.16 0.20 -0.32; Ru -3.17 0.20 -0.32; Ru 1.50 2.87 -1.14; Ru -1.51 2.87 -1.14; Ru 1.49 -0.75 -3.15; Ru -1.50 -0.75 -3.15; Al 2.99 -1.93 -1.47; Al -2.99 -1.93 -1.47; Al 0.00 1.86 3.62; Al 2.98 1.23 -2.51; Al 3.01 2.61 0.89; Al -3.01 2.61 0.89; Al -2.98 1.23 -2.51; Al 2.95 -1.08 2.62; Al -2.96 -1.08 2.62; Al 0.00 -3.74 1.99; Al 0.00 -4.49 -0.52; Ru 1.50 -3.70 -2.32; Ru -1.50 -3.70 -2.32; Ru 1.49 -0.04 4.51; Ru -1.49 -0.04 4.51; Ru 1.49 3.73 2.59; Ru -1.50 3.73 2.58; Ru 4.47 0.76 1.79; Ru 1.48 -2.84 3.71; Ru -1.49 -2.84 3.71; Ru 4.47 -1.99 0.65; Al 0.00 -2.63 -4.20; Ru 1.48 2.09 -4.26; Ru -1.49 2.09 -4.26; Al 0.00 3.87 -3.18; Al 2.97 1.88 3.66; Al -2.97 1.88 3.66; Al 0.00 0.15 -5.10; Al 2.99 -3.74 2.00; Al -3.00 -3.74 2.00; Al 2.97 -4.51 -0.53; Al -2.98 -4.51 -0.53; Ru 4.47 2.85 -1.16; Ru 4.47 -0.72 -3.09; Al 2.99 -2.62 -4.19; Al -2.99 -2.62 -4.19; Al 2.98 3.87 -3.20; Al -2.99 3.87 -3.20; Al 0.00 -1.86 5.57; Al 2.98 0.16 -5.11; Al -2.99 0.16 -5.11; Ru 4.47 -3.70 -2.31; Ru 4.47 -0.04 4.50; Ru 1.48 2.81 5.52; Ru -1.49 2.81 5.52; Ru 4.47 3.73 2.61; Al 0.00 0.89 6.39; Ru 1.49 -1.69 -6.06; Ru -1.50 -1.69 -6.06; Ru 4.47 -2.84 3.72; Al 0.00 4.66 4.57; Ru 4.47 2.10 -4.27; Al 2.98 -1.87 5.58; Al -2.98 -1.87 5.58; Al 0.00 3.06 -6.13; Ru 1.49 -4.55 -5.09; Ru -1.50 -4.55 -5.09; Al 2.98 0.89 6.39; Al -2.99 0.89 6.39; Al 2.97 4.66 4.58; Al -2.98 4.66 4.58; Ru 1.49 1.13 -7.01; Ru -1.50 1.13 -7.01; Al 2.97 3.06 -6.13; Al -2.98 3.06 -6.13; Ru 1.48 -3.79 6.46; Ru -1.49 -3.79 6.46; Ru 4.47 2.81 5.52; Ru 1.49 -0.94 7.44; Ru -1.49 -0.94 7.44; Ru 4.47 -1.69 -6.06; Al 0.00 -3.62 -6.95; Al 0.00 -0.71 -7.95; Ru 4.47 -4.55 -5.09; Al 0.00 3.79 7.42; Al 2.98 -3.62 -6.95; Al -2.99 -3.62 -6.95; Ru 4.47 1.14 -7.01; Al 2.98 -0.71 -7.96; Al -2.99 -0.71 -7.96; Ru 1.49 1.86 8.27; Ru -1.50 1.86 8.27; Ru 4.47 -3.79 6.46; Ru 4.47 -0.94 7.44; Al 0.00 -2.86 8.33; Al 2.98 3.80 7.42; Al -2.99 3.80 7.42; Ru 1.49 3.98 -8.01; Ru -1.49 3.98 -8.01; Al 0.00 2.07 -8.87; Al 2.98 -2.86 8.33; Al -2.99 -2.86 8.33; Ru 1.49 -2.64 -8.81; Ru -1.50 -2.64 -8.81; Al 0.00 0.08 9.33; Ru 4.47 1.86 8.27; Al 2.98 2.07 -8.87; Al -2.99 2.07 -8.87; Al 2.98 0.08 9.33; Al -2.99 0.08 9.33; Ru 4.47 3.98 -8.01; Ru 1.49 0.22 -9.95; Ru -1.50 0.22 -9.95; Ru 4.47 -2.64 -8.81; Al 0.00 2.74 10.04; Ru 1.49 -1.79 10.21; Ru -1.50 -1.79 10.21; Ru 1.49 4.70 9.38; Ru -1.50 4.70 9.38; Al 0.00 -1.76 -10.53; Al 0.00 -4.42 -9.86; Al 2.98 2.74 10.04; Al -2.99 2.74 10.04; Ru 4.47 0.22 -9.95; Al 2.98 -1.76 -10.53; Al -2.99 -1.76 -10.53; Al 2.98 -4.42 -9.86; Al -2.99 -4.42 -9.86; Ru 4.47 -1.79 10.21; Ru 1.49 3.18 -10.80; Ru -1.50 3.18 -10.80; Ru 4.47 4.70 9.38; Ru 1.49 1.08 11.38; Ru -1.50 1.08 11.38; Al 0.00 -3.54 11.03; Al 0.00 1.36 -11.63; Al 2.98 -3.54 11.03; Al -2.99 -3.54 11.03; Al 0.00 -0.96 11.98; Al 2.98 1.36 -11.63; Al -2.99 1.36 -11.63; Ru 4.47 3.18 -10.80; Ru 4.47 1.08 11.38; Al 2.98 -0.96 11.98; Al -2.99 -0.96 11.98; Ru 1.49 -3.49 -11.88; Ru -1.50 -3.49 -11.88; Ru 0.00 3.80 12.24; Ru 2.98 3.80 12.24; Ru -2.99 3.80 12.24; Ru 4.47 -3.49 -11.88"}, "run_times": ["relaxations with the learned potential PET-MAD, which propose the guest's sites, 3 runs (128 to 156 atoms): 51 to 203 s each on 16 vCPUs (AMD EPYC).", "r²SCAN relaxation in our DFT code, 12 runs (128 to 156 atoms): 70 to 246 s each on 8 vCPUs (AMD EPYC).", "r²SCAN single point, with a search for lower electronic states, in our DFT code, 7 runs (128 to 156 atoms): 162 to 617 s each on 16 vCPUs (AMD EPYC).", "r²SCAN single point, with a search for lower electronic states, in our DFT code, 6 runs (128 to 156 atoms): 28 to 248 s each on one H200.", "PBEsol stresses of the perfect crystal, for its lattice, in our DFT code (2 atoms): 5 s on 16 vCPUs (AMD EPYC).", "PBEsol single point, with a search for lower electronic states, in our DFT code, 5 runs (128 to 156 atoms): 17 to 104 s each on one H200.", "RPBE stresses of the perfect crystal, for its lattice, in our DFT code (2 atoms): 5 s on 16 vCPUs (AMD EPYC).", "RPBE single point, with a search for lower electronic states, in our DFT code, 2 runs (128 to 156 atoms): 17 to 67 s each on one H200.", "RPBE single point, with a search for lower electronic states, in our DFT code, 3 runs (128 to 156 atoms): 20 to 76 s each on one H100.", "PBEsol single point, with a search for lower electronic states, in our DFT code (156 atoms): 248 s on 16 vCPUs (AMD EPYC).", "RPBE single point, with a search for lower electronic states, in our DFT code (156 atoms): 220 s on 16 vCPUs (AMD EPYC).", "r²SCAN relaxation in our DFT code, in which at least one calculation stopped for want of memory: 240 s on 8 vCPUs (AMD EPYC).", "r²SCAN relaxation in our DFT code, 2 runs (156 atoms): 448 to 572 s each on 16 vCPUs (AMD EPYC).", "r²SCAN relaxation in our DFT code, 2 runs (156 atoms): 27 to 31 s each on one H200.", "r²SCAN single point, with a search for lower electronic states, in our DFT code (156 atoms): 3,758 s on 32 vCPUs (AMD EPYC).", "r²SCAN single point, with a search for lower electronic states, in our DFT code, 3 runs (128 to 432 atoms): 33 to 202 s each on one H100.", "r²SCAN relaxation in our DFT code (432 atoms): 12 s on one H100."]}